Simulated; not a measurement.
{"formula": "Bi4MgO9", "space_group": "P2/c", "property": "Bader charges", "method": {"name": "r²SCAN, with Bader's analysis of the density", "program": "our DFT code", "known_error": "In our tests on over 100 crystals, our DFT code's and VASP's mean charges of an element differed by 0.01 e in the median, and by about 0.3 e at most, in perchlorates, where our DFT code's match a calculation with all the electrons."}, "notes": ["Sites are numbered by element in the order of the structure's list, and are given only where an element's atoms differ by 0.05 e or more.", "A Bader charge is not an oxidation state: in a salt it's usually smaller, and in an alloy it also counts how the atoms share the space.", "Our own script averages the atoms' charges, and gives any maximum of the density on a bond between two like atoms of a non-metal or metalloid to those atoms.", "The values leave out spin–orbit coupling.", "The remaining notes are on the crystal's structure and ground state.", "The gap in r²SCAN is typically 20 to 30% too narrow, by our tests."], "values": {"mean_charges_e": {"Bi": 2.27, "Mg": 1.77, "O": -1.21}, "charges_of_unlike_sites_e": {"Bi1": 2.59, "Bi2": 1.96, "O1": -1.18, "O2": -1.18, "O3": -1.24, "O4": -1.23, "O5": -1.2}, "mean_basin_volumes_Å3": {"Bi": 16.2, "Mg": 5.3, "O": 14.3}}, "structure": {"cell": {"a": 8.258, "b": 5.659, "c": 11.153, "beta": 130.19}, "sites": [["Bi", "4g", 0.2007, 0.1928, 0.0534], ["Bi", "4g", 0.3741, 0.2682, 0.8515], ["Mg", "2e", 0, 0.2687, 0.25], ["O", "2f", 0.5, 0.0618, 0.25], ["O", "4g", 0.1282, 0.1391, 0.6141], ["O", "4g", 0.1875, 0.3842, 0.2022], ["O", "4g", 0.2405, 0.0095, 0.4132], ["O", "4g", 0.2566, 0.4631, 0.9566]], "relaxed_in": "r²SCAN", "starting_structure": "a calculated one from the Materials Project"}, "ground_state": {"method": "r²SCAN", "program": "our DFT code", "energy_above_hull_meV_per_atom": 68, "magnetic_order": "none"}, "run_times": {"this_property": ["Our DFT code, r²SCAN single point with Bader charges (28 atoms, 100 k-points): 20 s on 16 vCPUs (AMD EPYC)."]}}